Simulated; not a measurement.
{"formula": "Ga5Al", "space_group": "Cmmm", "property": "electric field gradients and quadrupole couplings", "method": {"name": "r²SCAN", "program": "dft", "known_error": "In our tests on 74 crystals, 83 quadrupole couplings of various elements lay typically 10% from the measured ones, and within 25% four times in five, though small ones can be far off."}, "notes": ["The gradients are for atoms at rest. Vzz is the tensor's principal value of largest size. A coupling is the size of eQVzz/h, for the isotope's tabulated quadrupole moment Q (Stone, IAEA, INDC(NDS)-0833, 2021). A site's number counts its element's sites in the structure's order."], "caution": "Some of these results are doubtful; see the notes after them.", "values": {"sites": {"Ga1": {"Vzz_1e21_V_per_m2": -2.08, "asymmetry": 0.53, "isotope": "69Ga", "quadrupole_coupling_size_MHz": 8.59, "highest_NQR_line_MHz": 4.49}, "Ga2": {"Vzz_1e21_V_per_m2": 3.46, "asymmetry": 0.06, "isotope": "69Ga", "quadrupole_coupling_size_MHz": 14.3, "highest_NQR_line_MHz": 7.15}, "Ga3": {"Vzz_1e21_V_per_m2": 1.84, "asymmetry": 0.08, "isotope": "69Ga", "quadrupole_coupling_size_MHz": 7.61, "highest_NQR_line_MHz": 3.81}, "Al": {"Vzz_1e21_V_per_m2": 0.69, "asymmetry": 0.41, "Vzz_axis": "along a", "isotope": "27Al", "quadrupole_coupling_size_MHz": 2.46, "highest_NQR_line_MHz": 0.714}}}, "structure": {"cell": {"a": 4.449, "b": 11.97, "c": 3.916}, "sites": [["Ga", "2a", 0, 0, 0], ["Ga", "4i", 0, 0.3329, 0], ["Ga", "4j", 0, 0.1642, 0.5], ["Al", "2c", 0.5, 0, 0.5]], "relaxed_in": "r²SCAN", "starting_structure": "a calculated one from the Alexandria database"}, "ground_state": {"method": "r²SCAN", "program": "dft", "energy_above_hull_meV_per_atom": 131, "magnetic_order": "none"}, "notes_on_the_results": {"notes": ["By Löwdin's projections, Al's p orbital along the axis of Vzz holds 0.57 electrons, and the two across it 0.61 each on average. These counts move charge from anions to cations, so they compare only between sites with like neighbours, and to about 0.03 electron. In our tests an imbalance of under 0.2 electron followed the gradient poorly.", "At Ga1, Ga2 and Ga3, a coarser mesh of k-points may change the gradient by up to a quarter, or by 0.04 × 10²¹ V/m² where it is small.", "The remaining notes are on the crystal's structure and ground state.", "Another structure of this formula, one from Alexandria in space group I4/mcm, lies 21 meV per atom below the crystal."]}, "run_times": {"this_property": ["r²SCAN single point with electric field gradients (6 atoms, 3,822 k-points): 26 s on 16 vCPUs (Intel Xeon).", "r²SCAN single point with electric field gradients (6 atoms, 1,728 k-points): 58 s on 4 vCPUs (Intel Xeon).", "r²SCAN single point (6 atoms, 864 k-points): 14 s on 4 vCPUs (AMD EPYC).", "Together these used 12 vCPU-minutes."]}}